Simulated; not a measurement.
{"subject": "A step of wet etching: the Ge–Si bond of GeH₂(OH)–SiH₃, attacked in water by HF with H₃O⁺, with 3 further water molecules", "context": "The cluster is a free molecule that stands for one site of SiGe, with no lattice to hold it. The etchant is met in acidified HF. Clusters and etchants are crossed systematically, so this needn't be a workable etch, and one step's rate isn't a film's etch rate.", "cluster_smiles": "[OH][GeH2:1][SiH3:2]", "etchant_smiles": "[FH:3].[OH3+]", "numbered_atoms": "1 is the centre, 2 leaves it, and 3 or an atom like it attacks. Protons on N, O, S and halogens are free to move, so the names are of the starting forms.", "total_charge": 1, "method": {"search": "A learned potential (OrbMol-v2), with a correction for the solvent that we fitted to DFT, searched at random for the complexes, intermediates and saddles, with protons passing directly or by way of the other molecules. It kept only paths on which the named etchant breaks the named bond, though a water may bind the centre too, and which leave the cluster's other bonds whole. So an attack by another of the molecules, on another bond or on a capping group may be faster. Most of that search ran on a quicker network that we taught to copy the potential, which then refined the lowest. All structures are closed shells, so no path by way of radicals, or of the solid's own electrons and holes, was searched.", "structures_and_vibrations": "B3LYP-D4 in PySCF, in a C-PCM continuum of water with SMD's radii (but at least 2 Å for metals), then converged the lowest candidates, followed each saddle downhill to both its ends by relaxations in short steps, and gave the vibrations, by differences of its forces. Its basis is def2-SVP on H to F, and def2-TZVP on heavier atoms without the main groups' f functions, with diffuse functions on N, chalcogens and halogens. Every structure, vibration and energy here is from DFT or beyond. ", "energies": "Final energies are single points by PySCF, in the def2-TZVPD basis with density fitting, in SMD's continuum of water at 25 °C, with SMD18's radii for Br and I and at least 2 Å for each metal. Elements past Kr have def2's scalar-relativistic core potentials, and there is no other relativity, no spin–orbit coupling and no counterpoise correction. The second continuum is C-PCM, with 1.2 times the van der Waals radii (1.32 Å for H, and at least 2.4 Å for metals) and no surface tensions. The values in a vacuum are on the same structures. There most ions with two or more negative charges don't bind their last electrons, which only the basis holds in. CCSD(T) is a composite estimate of its basis limit in a vacuum, with ωB97M-V's solvation energy added: Hartree–Fock in quadruple zeta, MP2's correlation extrapolated from triple and quadruple zeta (both by PySCF), and Psi4's DLPNO-CCSD(T) less its local MP2 in triple zeta, with its normal cut-offs, but for a tight one on pairs and looser ones on triples. The bases are jun-cc-pV(n+d)Z for H, B to F and Al to Cl, cc-pwCVnZ for the d block, and aug-cc-pwCVnZ less its highest diffuse shell for the heavier p block, with core potentials from Cu on. The d block's outer cores and the heavier p block's d shells are correlated, and other cores are frozen. On 14 small reactions of ours, the local approximation was 0.014 eV (0.6% of their mean size) from canonical CCSD(T) on average, and at most 0.04 eV (3%), and bound every complex a little too weakly.", "charges_and_bond_orders": "Charges, Wiberg's bond orders (both in intrinsic atomic orbitals) and frontier levels are ωB97M-V's in SMD. Atoms are numbered by their lines in that point's own structure, and angles are in degrees.", "free_energies": "A free energy adds to each method's energy the zero-point and thermal terms of a rigid rotor and harmonic oscillator, with Grimme's free-rotor entropy for soft modes, at 1 mol/L. Each state is the lowest arrangement that was found for it, with no symmetry number or entropy of conformers, so values are for one bond. Changes of conformer and of hydrogen bonds, the moves of protons away from an intermediate's centre or within the reactants' and products' complexes, and a metal's uptake of water are all taken to be fast.", "barriers_and_rates": "The barrier is the largest rise in free energy along the path, from the separate reactants, their complex, or any intermediate that is reached before that rise's top. B3LYP-D4, with estimated thermal terms, judges which minima off the path are so reached. But where such a minimum seemed deep enough to raise the barrier, and its way in lay within about 30 kJ/mol of that top, ωB97M-V at 25 °C settles it for all methods. Every method's barrier is along the path that is lowest by ωB97M-V, which needn't be its own lowest. Rates are Eyring's, with no tunnelling or recrossing. The continuum is that of pure water at 25 °C at every temperature, which is a rough stand-in for a hot or concentrated bath, and its own entropy is counted in the energy. Bringing molecules together costs a gas's entropy here, so a barrier from the separate reactants probably grows too fast with temperature, by roughly 15 kJ/mol in 100 K, and these rates give no reliable activation energy."}, "known_errors": "These calculations missed their check against measurements, in every method. On 31 measured rates of molecules in water, ωB97M-V's barriers are 13 kJ/mol (17%) off on average, which is over a hundredfold in rate. It orders 49 of 53 clearly different pairs of molecules' rates rightly, but its differences are about as far off as the measured ones are large. Against 19 etch rates of Si, Ge and their compounds, each taken as one site's barrier, it's 27 kJ/mol (30%) off, and orders only 16 of 21 clear pairs rightly, so it doesn't predict selectivities. Its 22 activation energies are 30 kJ/mol (51%) too low on average. No molecule tested an oxidation, fluoride's attack on Si, or any bond of Si or Ge but Si–O, and nothing tested HfO₂, ZrO₂, a low-k film or any III–V compound but AlN. For bonds of Ge, ωB97M-V rightly makes SiGe slower than Si in TMAH, but with a barrier 40 kJ/mol (46%) too high. That of Ge in H₂O₂ is 57 (83%) too high, which wrongly makes it slower than Si there, though it really etches far faster. In our own tests, three new searches in place of the one, with an earlier and less thorough way of following them up, moved 102 barriers by 4 kJ/mol (6%) on average, 13 of them by over 10, and by at most 26. Converging and vibrating the structures again in a triple-zeta basis on every atom moved 21 smaller cases' barriers by 1.2 kJ/mol (1.4%) on average, and by at most 4. The forces leave out the grid's response. Adding it, on a finer grid, moved 34 structures' free energies by 0.3 kJ/mol on average (0.4% of a typical barrier), and by at most 3.", "separate_reactants": {"about": "The zero of every level is the cluster alone at 1 mol/L, and the etchant together with its waters at 1 mol/L, each in the continuum. That leaves out the coming together of HF and H₃O⁺ from a dilute bath, whose free energy is +21 kJ/mol by ωB97M-V at 1 mol/L, from three waters round each.", "cluster": {"centre": "Ge2", "centre's_charge": 0.67, "centre's_neighbours": [{"atoms": "Ge2–Si3", "group": "SiH₃, which leaves", "length_ang": 2.39, "bond_order": 0.98, "charge": 0.43}, {"atoms": "Ge2–O1", "group": "OH", "length_ang": 1.836, "bond_order": 0.74, "charge": -0.9, "hydrogen_bonds_accepted": 0, "angle_from_the_leaving_atom": 104}, {"atoms": "Ge2–H5", "group": "H", "length_ang": 1.544, "bond_order": 0.93, "charge": -0.11, "angle_from_the_leaving_atom": 114}, {"atoms": "Ge2–H6", "group": "H", "length_ang": 1.544, "bond_order": 0.93, "charge": -0.11, "angle_from_the_leaving_atom": 114}], "highest_filled_eV": -10.157, "lowest_empty_eV": 1.017}, "etchant_with_its_waters": {"molecules": "HF + H₃O⁺ + 3 H₂O", "highest_filled_eV": -12.274, "imaginary_modes_counted_as_real_per_cm": ["30i"]}}, "mechanism": "direct: no adduct of the new group was found to lie on the path", "lowest_path_found": [{"point": "saddle 1", "what": "Between the two ends of its descents, Ge2–F4 forms, Ge2–Si3 breaks, H15 moves from O7 to O8, H16 moves from O5 to Si3 and H21 moves from F4 to O7.", "unstable_mode_per_cm": "359i", "that_mode_mostly_changes": ["Si3–H16", "O5–H16"], "free_energy_at_25_C_kJ_per_mol": {"ωB97M-V": 170.1, "PBE0-D3(BJ)": 165.8, "r²SCAN-D4": 159.8, "LC-ωPBE-D3(BJ)": 181.1, "ωB97M-V in C-PCM": 190.7}, "energy_without_thermal_terms_by_ωB97M-V_kJ_per_mol": 110.4, "centre": "Ge2", "centre's_charge": 1.12, "centre's_neighbours": [{"atoms": "Ge2–Si3", "group": "SiH₃, which leaves", "length_ang": 3.061, "bond_order": 0.28, "charge": -0.05}, {"atoms": "Ge2–O1", "group": "OH", "length_ang": 1.828, "bond_order": 0.7, "charge": -0.81, "hydrogen_bonds_accepted": 1, "angle_from_the_leaving_atom": 93}, {"atoms": "Ge2–F4", "group": "F", "length_ang": 1.85, "bond_order": 0.51, "charge": -0.6, "hydrogen_bonds_accepted": 1, "angle_from_the_leaving_atom": 168}, {"atoms": "Ge2–H10", "group": "H", "length_ang": 1.525, "bond_order": 0.9, "charge": -0.07, "angle_from_the_leaving_atom": 69}, {"atoms": "Ge2–H11", "group": "H", "length_ang": 1.522, "bond_order": 0.91, "charge": -0.09, "angle_from_the_leaving_atom": 90}], "other_changing_bonds": [{"atoms": "Si3–H16", "length_ang": 2.033, "bond_order": 0.33}, {"atoms": "O5–H16", "length_ang": 1.116, "bond_order": 0.52}, {"atoms": "O7–H15", "length_ang": 1.514, "bond_order": 0.2}, {"atoms": "O8–H15", "length_ang": 1.037, "bond_order": 0.63}]}, {"point": "the products' complex", "molecules": "GeH₃OF + SiH₄ + H₃O⁺ + 3 H₂O", "free_energy_at_25_C_kJ_per_mol": {"ωB97M-V": -22.9, "PBE0-D3(BJ)": -4.1, "r²SCAN-D4": -13.5, "LC-ωPBE-D3(BJ)": -10.4, "ωB97M-V in C-PCM": -17.4}, "energy_without_thermal_terms_by_ωB97M-V_kJ_per_mol": -75.6, "centre": "Ge2", "centre's_charge": 1.25, "centre's_neighbours": [{"atoms": "Ge2–Si3", "group": "SiH₄, which leaves", "length_ang": 4.286, "bond_order": 0, "charge": 0.58}, {"atoms": "Ge2–O1", "group": "OH", "length_ang": 1.787, "bond_order": 0.8, "charge": -0.84, "hydrogen_bonds_accepted": 1}, {"atoms": "Ge2–F4", "group": "F", "length_ang": 1.81, "bond_order": 0.56, "charge": -0.57, "hydrogen_bonds_accepted": 1}, {"atoms": "Ge2–H10", "group": "H", "length_ang": 1.521, "bond_order": 0.93, "charge": -0.08}, {"atoms": "Ge2–H11", "group": "H", "length_ang": 1.525, "bond_order": 0.92, "charge": -0.08}], "imaginary_modes_counted_as_real_per_cm": ["15i"]}], "barrier": {"at_25_C_kJ_per_mol": {"ωB97M-V": 170.1, "PBE0-D3(BJ)": 165.8, "r²SCAN-D4": 159.8, "LC-ωPBE-D3(BJ)": 181.1, "ωB97M-V in C-PCM": 190.7}, "range_over_the_methods_kJ_per_mol": 30.9, "that_range_as_percent_of_ωB97M-V's_barrier": 18, "by_ωB97M-V_it_runs": "from the separate reactants to saddle 1", "its_parts_by_ωB97M-V_kJ_per_mol": {"energy_in_a_vacuum": 137.9, "the_continuum": -27.6, "zero_point_energy": 6.5, "thermal_enthalpy": -0.4, "minus_T_times_entropy": 53.6}, "the_same_rise_by_the_structures'_B3LYP-D4_kJ_per_mol": 177.2}, "rates": [{"celsius": 25, "barrier_by_ωB97M-V_kJ_per_mol": 170.1, "log10_of_the_rate_per_second_with_1_mol_per_L_of_etchant_with_its_parts_together": {"ωB97M-V": -17.0, "PBE0-D3(BJ)": -16.2, "r²SCAN-D4": -15.2, "LC-ωPBE-D3(BJ)": -18.9, "ωB97M-V in C-PCM": -20.6}}, {"celsius": 80, "barrier_by_ωB97M-V_kJ_per_mol": 180.2, "log10_of_the_rate_per_second_with_1_mol_per_L_of_etchant_with_its_parts_together": {"ωB97M-V": -13.8, "PBE0-D3(BJ)": -13.1, "r²SCAN-D4": -12.3, "LC-ωPBE-D3(BJ)": -15.4, "ωB97M-V in C-PCM": -16.8}}], "no_reactants'_complex": "By ωB97M-V at 25 °C, the lowest that was found lies above both the separate reactants and a saddle or held point that leads on from it, so it's left out, and the path starts from the separate reactants.", "another_path": {"mechanism": "associative: the centre takes a new group, and the bond breaks afterwards", "points": [{"point": "saddle 2", "what": "Between the two ends of its descents, Ge2–F4 forms and H15 moves from F4 to O8.", "unstable_mode_per_cm": "124i", "that_mode_mostly_changes": ["O8–H15", "F4–H15", "Ge2–F4"], "free_energy_at_25_C_kJ_per_mol": {"ωB97M-V": 4.3, "PBE0-D3(BJ)": 11.5, "r²SCAN-D4": 11.1, "LC-ωPBE-D3(BJ)": 7.2, "ωB97M-V in C-PCM": 7.1}, "energy_without_thermal_terms_by_ωB97M-V_kJ_per_mol": -40.0, "centre": "Ge2", "centre's_charge": 0.63, "centre's_neighbours": [{"atoms": "Ge2–Si3", "group": "SiH₃, which leaves", "length_ang": 2.389, "bond_order": 0.98, "charge": 0.44}, {"atoms": "Ge2–O1", "group": "OH₂", "length_ang": 2.019, "bond_order": 0.45, "charge": -0.7, "hydrogen_bonds_accepted": 0, "angle_from_the_leaving_atom": 100}, {"atoms": "Ge2–F4", "group": "F", "length_ang": 2.306, "bond_order": 0.19, "charge": -0.57, "hydrogen_bonds_accepted": 1, "angle_from_the_leaving_atom": 83}, {"atoms": "Ge2–H10", "group": "H", "length_ang": 1.528, "bond_order": 0.95, "charge": -0.07, "angle_from_the_leaving_atom": 121}, {"atoms": "Ge2–H11", "group": "H", "length_ang": 1.528, "bond_order": 0.96, "charge": -0.07, "angle_from_the_leaving_atom": 120}], "other_changing_bonds": [{"atoms": "F4–H15", "length_ang": 1.14, "bond_order": 0.41}, {"atoms": "O8–H15", "length_ang": 1.209, "bond_order": 0.42}], "other_imaginary_modes_counted_as_real_per_cm": ["51i"]}, {"point": "intermediate 1", "what": "an adduct", "molecules": "GeSiH₇OF + H₃O⁺ + 3 H₂O", "free_energy_at_25_C_kJ_per_mol": {"ωB97M-V": 1.9, "PBE0-D3(BJ)": 8.4, "r²SCAN-D4": 7.7, "LC-ωPBE-D3(BJ)": 7.2, "ωB97M-V in C-PCM": 3.0}, "energy_without_thermal_terms_by_ωB97M-V_kJ_per_mol": -59.3, "centre": "Ge2", "centre's_charge": 0.68, "centre's_neighbours": [{"atoms": "Ge2–Si3", "group": "SiH₃, which leaves", "length_ang": 2.39, "bond_order": 0.98, "charge": 0.43}, {"atoms": "Ge2–O1", "group": "OH₂", "length_ang": 2.426, "bond_order": 0.2, "charge": -0.74, "hydrogen_bonds_accepted": 0, "angle_from_the_leaving_atom": 85}, {"atoms": "Ge2–F4", "group": "F", "length_ang": 1.904, "bond_order": 0.46, "charge": -0.62, "hydrogen_bonds_accepted": 1, "angle_from_the_leaving_atom": 99}, {"atoms": "Ge2–H10", "group": "H", "length_ang": 1.533, "bond_order": 0.95, "charge": -0.08, "angle_from_the_leaving_atom": 119}, {"atoms": "Ge2–H11", "group": "H", "length_ang": 1.53, "bond_order": 0.94, "charge": -0.09, "angle_from_the_leaving_atom": 121}]}, {"point": "saddle 3", "what": "Between the two ends of its descents, Ge2–Si3 breaks, H19 moves from O6 to Si3 and H21 moves from O5 to O6.", "unstable_mode_per_cm": "1150i", "that_mode_mostly_changes": ["O6–H19", "Si3–H19"], "free_energy_at_25_C_kJ_per_mol": {"ωB97M-V": 173.4, "PBE0-D3(BJ)": 176.1, "r²SCAN-D4": 165.1, "LC-ωPBE-D3(BJ)": 182.8, "ωB97M-V in C-PCM": 173.5}, "energy_without_thermal_terms_by_ωB97M-V_kJ_per_mol": 117.2, "centre": "Ge2", "centre's_charge": 0.91, "centre's_neighbours": [{"atoms": "Ge2–Si3", "group": "SiH₄, which leaves", "length_ang": 2.652, "bond_order": 0.44, "charge": 0.62}, {"atoms": "Ge2–O1", "group": "OH₂", "length_ang": 2.193, "bond_order": 0.3, "charge": -0.71, "hydrogen_bonds_accepted": 0, "angle_from_the_leaving_atom": 85}, {"atoms": "Ge2–F4", "group": "F", "length_ang": 1.881, "bond_order": 0.46, "charge": -0.61, "hydrogen_bonds_accepted": 1, "angle_from_the_leaving_atom": 82}, {"atoms": "Ge2–H10", "group": "H", "length_ang": 1.52, "bond_order": 0.92, "charge": -0.05, "angle_from_the_leaving_atom": 100}, {"atoms": "Ge2–H11", "group": "H", "length_ang": 1.52, "bond_order": 0.93, "charge": -0.05, "angle_from_the_leaving_atom": 132}], "other_changing_bonds": [{"atoms": "Si3–H19", "length_ang": 1.748, "bond_order": 0.41}, {"atoms": "O6–H19", "length_ang": 1.478, "bond_order": 0.19}]}, "the products' complex"], "barrier_at_25_C_kJ_per_mol": {"ωB97M-V": 173.4, "PBE0-D3(BJ)": 176.1, "r²SCAN-D4": 165.1, "LC-ωPBE-D3(BJ)": 182.8, "ωB97M-V in C-PCM": 173.5}}, "other_minima": [{"point": "intermediate 2", "what": "an adduct", "molecules": "GeSiH₉O₂⁺ + HF + 3 H₂O", "free_energy_at_25_C_kJ_per_mol": {"ωB97M-V": 11.1, "PBE0-D3(BJ)": 18.6, "r²SCAN-D4": 20.9, "LC-ωPBE-D3(BJ)": 17.5, "ωB97M-V in C-PCM": 9.6}, "energy_without_thermal_terms_by_ωB97M-V_kJ_per_mol": -54.3, "centre": "Ge2", "centre's_charge": 0.62, "centre's_neighbours": [{"atoms": "Ge2–Si3", "group": "SiH₃, which leaves", "length_ang": 2.394, "bond_order": 0.98, "charge": 0.45}, {"atoms": "Ge2–O1", "group": "OH₂", "length_ang": 2.126, "bond_order": 0.36, "charge": -0.7, "hydrogen_bonds_accepted": 0, "angle_from_the_leaving_atom": 97}, {"atoms": "Ge2–O8", "group": "OH₂", "length_ang": 2.212, "bond_order": 0.3, "charge": -0.71, "hydrogen_bonds_accepted": 0, "angle_from_the_leaving_atom": 91}, {"atoms": "Ge2–H10", "group": "H", "length_ang": 1.526, "bond_order": 0.95, "charge": -0.07, "angle_from_the_leaving_atom": 122}, {"atoms": "Ge2–H11", "group": "H", "length_ang": 1.528, "bond_order": 0.95, "charge": -0.07, "angle_from_the_leaving_atom": 120}]}], "net_reaction": {"about": "That bond's reaction with the neutral reagent, between separate molecules in the continuum with no explicit water, each at 1 mol/L but for water, which is pure. Against eight measured equilibria, ωB97M-V's net reactions are 28 kJ/mol (109%) too favourable for the four in which HF replaces a borate's OH, and 6 (47%) off on average for the rest. Against the NBS tables (Wagman et al., J. Phys. Chem. Ref. Data 11, Suppl. 2, 1982), ωB97M-V in SMD hydrates a lone HF 14 kJ/mol (43%) too weakly, and a water 4 kJ/mol (16%) too strongly, which by itself makes the side with HF too high.", "smiles": "F + [OH][GeH2][SiH3] >> [OH][GeH2][F] + [SiH4]", "free_energy_at_25_C_kJ_per_mol": {"ωB97M-V": -67.6, "PBE0-D3(BJ)": -51.2, "r²SCAN-D4": -65.3, "LC-ωPBE-D3(BJ)": -59.5, "CCSD(T)": -58.4, "ωB97M-V in C-PCM": -63.5}, "energy_without_thermal_terms_by_ωB97M-V_kJ_per_mol": -61.8}, "other_saddles_or_held_points": {"about": "These are the structures' own B3LYP-D4 energies, with no thermal terms, above the separate reactants. None is on the paths above.", "list": [{"between": ["the reactants' complex", "intermediate 2"], "is_a_saddle": false, "energy_kJ_per_mol": -27.1, "changing_bonds_ang": ["Ge–O 3.46"]}, {"between": ["the products' complex", "an intermediate with the bond broken and nothing in its place"], "is_a_saddle": false, "energy_kJ_per_mol": 72.8, "changing_bonds_ang": ["Ge–F 3.37"]}, {"between": ["the reactants' complex", "an intermediate with the bond broken and nothing in its place"], "is_a_saddle": true, "energy_kJ_per_mol": 128.3, "changing_bonds_ang": ["Ge–Si 2.71", "Si–H 1.74", "F–H 1.38", "F–H 1.43", "O–H 1.03"]}]}, "starts_in_the_search": 8373, "series": ["Ge–SiH₃, with H or OH on the centre, in which what changes is the number of OH groups on the centre", "MH₂(OH)–M′H₃, in which what changes is the elements M and M′", "GeH₂(OH)–SiH₃ with each etchant"], "structures_ang": {"the separate cluster": ["O 0.934 -1.454 -1.025", "Ge 0.444 0.295 -0.756", "Si -0.856 0.219 1.249", "H 1.469 -1.551 -1.828", "H -0.347 0.748 -2.002", "H 1.740 1.126 -0.638", "H -2.026 -0.675 1.054", "H -1.332 1.587 1.578", "H -0.026 -0.295 2.367"], "saddle 1": ["O -1.167 -0.905 -0.481", "Ge 0.084 -0.155 -1.584", "Si 2.139 -2.351 -1.010", "F -1.159 1.014 -2.297", "O 1.279 -1.015 1.667", "O 0.456 1.453 1.932", "O -2.686 2.507 -0.617", "O -2.007 0.846 1.182", "H -0.854 -1.727 -0.070", "H 0.386 -0.963 -2.841", "H 0.994 0.867 -0.917", "H 1.382 -3.425 -1.743", "H 2.995 -1.747 -2.090", "H 3.138 -3.151 -0.211", "H -2.349 1.569 0.523", "H 1.458 -1.331 0.612", "H 2.120 -1.109 2.152", "H 1.001 -0.038 1.724", "H 0.870 2.085 1.320", "H 0.630 1.796 2.825", "H -2.216 2.056 -1.353", "H -3.628 2.483 -0.851", "H -1.729 0.065 0.571", "H -1.136 1.178 1.557"], "the products' complex": ["O 1.355 0.984 1.115", "Ge 1.185 1.966 -0.368", "Si 1.058 -1.264 -3.183", "F -0.105 1.119 -1.315", "O -2.297 -0.370 -0.604", "O -1.425 -1.098 1.680", "O 0.993 -1.715 1.166", "O -0.798 1.166 2.878", "H 0.638 1.153 1.772", "H 2.449 1.778 -1.193", "H 0.585 3.339 -0.081", "H 1.604 -2.357 -4.028", "H -0.421 -1.360 -3.165", "H 1.476 0.040 -3.750", "H 1.110 -2.128 0.296", "H -1.579 0.214 -0.930", "H 1.284 -0.775 1.052", "H -3.090 0.188 -0.567", "H 1.592 -1.409 -1.808", "H -1.276 -0.247 2.201", "H -1.834 -0.813 0.776", "H -0.472 -1.445 1.464", "H -1.418 1.905 2.763", "H -0.613 1.128 3.831"], "saddle 2": ["O 1.912 -0.736 0.637", "Ge 0.611 0.801 0.776", "Si -1.438 -0.399 1.037", "F -0.778 2.640 0.855", "O 1.772 -2.410 2.668", "O -1.067 0.913 -2.746", "O 1.339 -1.940 -1.637", "O -1.759 2.967 -1.254", "H 1.873 -1.380 1.411", "H 1.023 1.362 -0.583", "H 1.290 1.425 1.995", "H -1.178 -1.858 0.951", "H -2.015 -0.076 2.365", "H -2.384 0.004 -0.030", "H -1.271 2.808 -0.159", "H 0.858 -2.489 2.988", "H 2.279 -2.108 3.438", "H 0.502 -2.427 -1.557", "H -0.755 1.169 -3.629", "H -0.312 0.455 -2.340", "H 1.751 -1.264 -0.204", "H 1.976 -2.596 -1.963", "H -1.502 2.187 -1.842", "H -2.728 2.951 -1.180"], "intermediate 1": ["O 2.386 1.101 1.088", "Ge 0.902 1.527 -0.784", "Si 1.328 -0.751 -1.372", "F -0.321 1.967 -2.175", "O 1.142 -0.876 2.539", "O -1.425 -0.215 1.852", "O -2.162 -1.227 -0.308", "O -2.547 0.545 -2.046", "H 2.034 0.381 1.665", "H 1.954 2.587 -1.129", "H -0.034 1.889 0.371", "H 1.007 -1.644 -0.235", "H 0.513 -1.133 -2.552", "H 2.768 -0.886 -1.705", "H -2.329 -0.486 -1.039", "H 1.387 -1.756 2.208", "H 3.296 0.844 0.869", "H 1.291 -0.914 3.497", "H -1.407 0.752 1.765", "H -1.844 -0.787 0.603", "H -0.499 -0.471 2.098", "H -3.005 -1.687 -0.146", "H -2.704 0.143 -2.915", "H -1.731 1.096 -2.149"], "saddle 3": ["O 2.025 0.885 1.265", "Ge 1.005 1.143 -0.659", "Si 1.728 -1.370 -1.099", "F 0.261 0.944 -2.375", "O -2.861 -0.335 -0.034", "O -0.487 -1.250 0.727", "O -2.424 0.564 -2.569", "O 0.326 -0.101 3.094", "H 1.443 0.585 2.016", "H 2.270 1.866 -1.095", "H -0.202 1.758 0.031", "H 2.284 -2.109 0.050", "H 0.750 -2.120 -1.908", "H 2.784 -0.747 -1.923", "H -2.840 1.419 -2.758", "H -2.766 -0.007 -0.966", "H 2.473 1.694 1.563", "H -3.526 -1.039 -0.078", "H 0.501 -0.575 -0.141", "H -0.301 -0.885 1.626", "H -1.392 -0.910 0.453", "H -1.459 0.746 -2.559", "H -0.271 0.518 3.545", "H 0.682 -0.674 3.792"], "intermediate 2": ["O 1.779 -1.568 1.613", "Ge 1.562 0.107 0.323", "Si 0.598 -1.079 -1.519", "F -2.228 -1.102 0.539", "O -0.584 -2.532 2.184", "O -2.130 1.295 0.779", "O -1.128 2.496 -1.458", "O 1.434 2.024 -0.773", "H 0.894 -2.004 1.841", "H 0.706 0.772 1.397", "H 3.071 0.340 0.388", "H 0.236 -2.456 -1.110", "H 1.615 -1.133 -2.600", "H -0.594 -0.349 -2.008", "H -2.171 -0.083 0.632", "H 2.362 -2.271 1.281", "H -1.205 -2.049 1.595", "H -0.695 -3.469 1.957", "H -1.489 1.515 1.475", "H -1.786 1.734 -0.041", "H -1.378 2.030 -2.274", "H -1.406 3.417 -1.592", "H 2.016 2.102 -1.547", "H 0.519 2.262 -1.084"]}, "run_times": ["search by a learned potential (OrbMol-v2) plus a model of solvation (24 atoms): 732 s on 32 vCPUs (AMD EPYC).", "convergence of saddles, with the descents to their ends, by B3LYP-D4 in C-PCM water, in PySCF, 7 runs (24 atoms): 80 to 967 s each on 8 vCPUs (AMD EPYC, Intel Xeon).", "relaxation of the lowest candidates by B3LYP-D4 in C-PCM water, in PySCF, 6 runs (24 atoms): 102 to 330 s each on 8 vCPUs (AMD EPYC, Intel Xeon).", "vibrations by B3LYP-D4 in C-PCM water, in PySCF, 8 runs (24 atoms): 434 to 773 s each on 16 vCPUs (AMD EPYC, Intel Xeon).", "def2-TZVPD single points in PySCF, in four functionals in SMD water, and in ωB97M-V also in C-PCM and a vacuum, 14 runs (2 to 24 atoms): 11 to 947 s each on 4 vCPUs (AMD EPYC, Intel Xeon).", "search by a learned potential (OrbMol-v2) plus a model of solvation, 4 runs (2 to 9 atoms): 11 to 30 s each on 4 vCPUs (AMD EPYC).", "relaxation of the lowest candidates by B3LYP-D4 in C-PCM water, in PySCF, 5 runs (2 to 15 atoms): 12 to 165 s each on 4 vCPUs (AMD EPYC, Intel Xeon).", "vibrations by B3LYP-D4 in C-PCM water, in PySCF, 5 runs (2 to 15 atoms): 7 to 311 s each on 4 vCPUs (AMD EPYC).", "search by a learned potential (OrbMol-v2) plus a model of solvation (15 atoms): 392 s on 16 vCPUs (AMD EPYC)."]}